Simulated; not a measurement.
{"formula": "Ca2SiO4", "space_group": "I4/mmm", "property": "Seebeck coefficient against doping and temperature", "of": {"carriers": "electrons"}, "method": {"name": "Boltzmann equation at a constant relaxation time, on r²SCAN's bands with spin–orbit coupling", "program": "The DFT code and BoltzTraP2 26.3.1"}, "notes": ["BoltzTraP2 interpolated the bands from 154 k-points that symmetry leaves distinct, and misses further points near the edges by about 1 meV.", "Each mass is that of one parabolic band with as many electrons and the same conductivity or Seebeck coefficient.", "The values without an axis are for grains of all orientations side by side.", "While one sign of carrier conducts, the coefficient depends on how the relaxation time changes with energy, and not on its length. The second set of values has scattering in proportion to the density of states, which in doped crystals missed measurements by more, nearly always falling short, and sometimes had the wrong sign.", "The highest power factor is sought among the dopings of 10¹⁷ to 10²¹ per cm³ that give the coefficient the carriers' own sign, and leave the Fermi level within 0.5 eV of the gap.", "Doping only moves the Fermi level in the static crystal's bands, which is crude at 10²¹ per cm³. Phonon drag and polarons are left out, and whether the crystal can be so doped or so heated isn't calculated.", "The remaining notes are on the crystal's structure and ground state.", "The gap in r²SCAN is typically 20 to 30% too narrow, by our tests."], "caution": "Some of these results are doubtful; see the notes after them.", "structure": {"cell": {"a": 3.567, "c": 11.637}, "sites": [["Ca", "4e", 0, 0, 0.3538], ["Si", "2a", 0, 0, 0], ["O", "4c", 0, 0.5, 0], ["O", "4e", 0, 0, 0.1553]], "relaxed_in": "r²SCAN", "starting_structure": "a calculated one from the Materials Project"}, "values": {"net_doping_per_cm3": [1e+18, 1e+19, 1e+20, 1e+21], "seebeck_coefficient_microvolt_per_K": {"300 K": [-434, -241, -85, null], "600 K": [-525, -328, -148, null], "900 K": [-578, -380, -192, -57]}, "seebeck_coefficient_with_scattering_by_density_of_states_microvolt_per_K": {"300 K": [-385, -197, -57, null], "600 K": [-476, -280, -108, null], "900 K": [-527, -330, -146, -15]}, "seebeck_coefficient_by_axis_microvolt_per_K": {"a": {"300 K": [-434, -242, -85, null], "600 K": [-525, -328, -148, null], "900 K": [-579, -381, -193, -61]}, "c": {"300 K": [-434, -241, -84, null], "600 K": [-524, -328, -147, null], "900 K": [-576, -378, -190, -43]}}, "conductivity_over_relaxation_time_1e18_per_ohm_m_s": {"300 K": [0.044, 0.44, 4.3, null], "600 K": [0.043, 0.43, 4.2, null], "900 K": [0.041, 0.41, 4.0, 33]}, "conductivity_over_relaxation_time_by_axis_1e18_per_ohm_m_s": {"a": {"300 K": [0.048, 0.48, 4.6, null], "600 K": [0.047, 0.46, 4.5, null], "900 K": [0.045, 0.45, 4.4, 37]}, "c": {"300 K": [0.037, 0.36, 3.5, null], "600 K": [0.035, 0.35, 3.4, null], "900 K": [0.034, 0.34, 3.3, 25]}}, "fermi_level_above_the_conduction_band_bottom_eV": {"300 K": [-0.06, 0.0, 0.12, null], "600 K": [-0.19, -0.06, 0.1, null], "900 K": [-0.33, -0.15, 0.06, 0.49]}, "conductivity_mass_in_electron_masses": {"300 K": [0.64, 0.64, 0.66, null], "600 K": [0.66, 0.66, 0.68, null], "900 K": [0.68, 0.68, 0.7, 0.86]}, "seebeck_mass_in_electron_masses": {"300 K": [0.63, 0.63, 0.64, null], "600 K": [0.64, 0.64, 0.64, null], "900 K": [0.64, 0.64, 0.64, 0.64]}, "highest_power_factor_over_relaxation_time_1e10_W_per_m_K2_s": {"300 K": 3.3, "600 K": 9.1, "900 K": 16}, "doping_at_that_power_factor_per_cm3": {"300 K": 4e+19, "600 K": 1e+20, "900 K": 2e+20}, "seebeck_coefficient_at_that_power_factor_microvolt_per_K": {"300 K": -131, "600 K": -135, "900 K": -140}, "gap_of_these_bands_eV": 4.92}, "ground_state": {"method": "r²SCAN", "program": "dft", "energy_above_hull_meV_per_atom": 153, "magnetic_order": "none"}, "notes_on_the_results": {"notes": ["The bands have a gap of 4.92 eV, against a gap of 4.92 eV without spin–orbit coupling.", "Within 0.3 eV of their bottom, the conduction bands have minima at the zone-boundary point k = (0, 0, 1) (one valley). Here k is in the reciprocal axes of the conventional cell. Valleys with a barrier of under 15 meV between them count as one.", "A null Seebeck coefficient at one doping is where the Fermi level would lie over 0.5 eV beyond the gap, which wasn't calculated.", "The remaining notes are on the crystal's structure and ground state.", "The crystal lies 153 meV per atom above another structure of this formula, a measured one (COD 9014595) in space group Pnma."], "on_the_method": {"known_error": "In our only tests with gaps over 1 eV in r²SCAN, on three oxides and TiCoSb, whose gaps reach 2.2 eV, it fell short of all 14 measured coefficients, typically by a third."}}, "run_times": {"this_property": ["r²SCAN+SOC single point with band energies, 2 runs (7 atoms, 147 k-points): 6 s (bands at 60 k-points) and 9 s (bands at 90 k-points) on 16 vCPUs (AMD EPYC).", "r²SCAN+SOC single point with band energies (7 atoms, 147 k-points, bands at 44 k-points): 14 s on 4 vCPUs (AMD EPYC).", "BoltzTraP2, band interpolation and Boltzmann transport (7 atoms, 6 bands, 154 irreducible k-points): 6 s on 4 vCPUs (AMD EPYC).", "BoltzTraP2, band interpolation and search for valleys (7 atoms, 6 bands, 154 irreducible k-points): 3 s on 4 vCPUs (AMD EPYC).", "Together these used 5.5 vCPU-minutes."]}}